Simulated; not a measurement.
{"formula": "V3CP", "space_group": "Pnma", "property": "orbital make-up of the electronic states", "method": {"name": "r²SCAN, with Löwdin's projections of the states", "program": "our DFT code", "known_error": "In our tests on 61 crystals, our DFT code and VASP agreed within 0.05 eV on a centre and 1 point on a share nine times in ten, but another choice of orbitals often changes a share by 10 to 60% of itself, and typically moves a centre by 0.1 eV, or by 0.3 for an early metal's d and 0.7 for a metal's p."}, "notes": ["Our DFT code projects the states on free atoms' orbitals, made orthogonal by Löwdin's method, and our own script averages over energy, so counts and shares are approximate.", "A shell's centre is the mean energy of the middle 80% of its filled states, over all its element's atoms, and its marks are the means around their 10% and 90% points. Its count includes its share of the bonds, so a formally empty shell has one too.", "Energies are from the Fermi level, and states are counted down to −17 eV. A shell may have gaps between its marks, so its centre is a mean and needn't be a level. Weight in a distant band can pull a mark far out, and the centre too.", "Densities of states are of both spins, and are converged to about 5%, except beside narrow peaks and in dips. Those at the Fermi level are averaged over about 0.1 eV, so beside a steep edge they take in its tail.", "The rest of the states lies in shells that aren't named, such as most elements' outer s, or in no orbital, as between the atoms. Most metals' empty p shells aren't projected on, so their neighbours' counts and shares take in part of that weight."], "structure": {"cell": {"a": 6.582, "b": 3.07, "c": 10.947}, "sites": [["V", "4c", 0.0235, 0.25, 0.1067], ["V", "4c", 0.1603, 0.25, 0.5144], ["V", "4c", 0.3014, 0.25, 0.7888], ["C", "4c", 0.1594, 0.25, 0.9449], ["P", "4c", 0.4164, 0.25, 0.1764]], "relaxed_in": "r²SCAN", "starting_structure": "a calculated one from the Alexandria database"}, "values": {"filled_shells": {"V 3d": {"electrons_per_atom": 4.0, "centre_eV": -2.73, "lower_mark_eV": -6.7, "upper_mark_eV": -0.5}, "C 2p": {"electrons_per_atom": 3.3, "centre_eV": -4.72, "lower_mark_eV": -6.5, "upper_mark_eV": -3.2}, "P 3p": {"electrons_per_atom": 3.7, "centre_eV": -5.24, "lower_mark_eV": -7.1, "upper_mark_eV": -3.3}}, "states_at_the_fermi_level_per_eV_per_atom": 0.65, "mean_states_per_eV_per_atom_in_ranges_from_the_fermi_level": {"−1.5 to 0 eV": 0.53, "−0.3 to 0 eV": 0.57, "0 to 0.3 eV": 0.68, "0 to 1.5 eV": 0.99}, "shares_at_the_fermi_level_percent": {"V 3d": 89, "C 2p": 3, "P 3p": 3, "the rest": 5}, "states_at_the_fermi_level_per_eV_per_atom_of_its_element": {"V 3d": 0.98, "C 2p": 0.11, "P 3p": 0.082}}, "ground_state": {"method": "r²SCAN", "program": "our DFT code", "energy_above_hull_meV_per_atom": 15, "magnetic_order": "none"}, "notes_on_the_results": {"notes": ["Within 1.5 eV of the Fermi level the density of states, per eV and atom and averaged over about 0.1 eV, is highest (1.39) at +1.30 eV. Within 1.5 eV of the Fermi level it is lowest (0.40) at −0.80 eV."]}, "run_times": {"this_property": ["Our DFT code, r²SCAN single point with density of states (20 atoms, 288 k-points, 1,260-point k-mesh for the density of states): 31 s on 16 vCPUs (AMD EPYC)."]}}